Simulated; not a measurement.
{"formula": "ZrTaCo", "space_group": "Fddd", "property": "electric field gradients and quadrupole couplings", "method": {"name": "r²SCAN", "program": "dft", "known_error": "In our tests on 74 crystals, 83 quadrupole couplings of various elements lay typically 10% from the measured ones, and within 25% four times in five, though small ones can be far off."}, "notes": ["The gradients are for atoms at rest. Vzz is the tensor's principal value of largest size. A coupling is the size of eQVzz/h, for the isotope's tabulated quadrupole moment Q (Stone, IAEA, INDC(NDS)-0833, 2021).", "Spin–orbit coupling is left out, which can move the gradients at and beside Ta. In our tests it moved some heavy elements' by next to nothing, and Bi's in Bi₂Se₃ by over half.", "The remaining notes are on the crystal's structure and ground state.", "r²SCAN puts the magnetic metals Cr, Fe and Co too low in energy beside many of their compounds, so one that has been made can seem unstable, most of all where that element is among its competing phases."], "caution": "Some of these results are doubtful; see the notes after them.", "structure": {"origin_choice": 2, "cell": {"a": 5.158, "b": 8.931, "c": 17.251}, "sites": [["Zr", "16g", 0.125, 0.125, 0.0419], ["Ta", "16f", 0.125, 0.4559, 0.125], ["Co", "16g", 0.125, 0.125, 0.5021]], "relaxed_in": "r²SCAN", "starting_structure": "a calculated one from the Alexandria database"}, "values": {"sites": {"Zr": {"Vzz_1e21_V_per_m2": -12.4, "asymmetry": 0.73, "isotope": "91Zr", "quadrupole_coupling_size_MHz": 52.8, "highest_NQR_line_MHz": 14.6}, "Ta": {"Vzz_1e21_V_per_m2": 10.1, "asymmetry": 0.79, "isotope": "181Ta", "quadrupole_coupling_size_MHz": 774, "highest_NQR_line_MHz": 155}, "Co": {"Vzz_1e21_V_per_m2": 2.09, "asymmetry": 0.04, "Vzz_axis": "at 84° to its shortest bond (to Co)", "isotope": "59Co", "quadrupole_coupling_size_MHz": 21.2, "highest_NQR_line_MHz": 4.54}}}, "ground_state": {"method": "r²SCAN", "program": "dft", "energy_above_hull_meV_per_atom": 86, "magnetic_order": "none"}, "notes_on_the_results": {"notes": ["Among the atoms of Co, Vzz lies along 2 different directions.", "By Löwdin's projections, Co's d orbitals hold 7.89 electrons, and dxy + dx²−y² − (dxz + dyz)/2 − dz² is −0.09, with z along the axis of Vzz. These counts move charge from anions to cations, so they compare only between sites with like neighbours, and to about 0.03 electron. A positive imbalance makes Vzz more positive, but uneven p orbitals, which aren't counted, often outweigh it.", "At Zr and Ta, a coarser mesh of k-points may change the gradient by up to a quarter, or by 0.04 × 10²¹ V/m² where it is small.", "The remaining notes are on the crystal's structure and ground state.", "Another structure of this formula, one from OQMD in space group Fmmm, lies 14 meV per atom below the crystal."]}, "run_times": {"this_property": ["r²SCAN single point with electric field gradients (12 atoms, 1,029 k-points): 36 s on 16 vCPUs (Intel Xeon).", "r²SCAN single point with electric field gradients (12 atoms, 448 k-points): 66 s on 4 vCPUs (Intel Xeon).", "r²SCAN single point (12 atoms, 448 k-points): 1.8 min on 4 vCPUs (Intel Xeon).", "Together these used 21 vCPU-minutes."]}}